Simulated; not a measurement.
{"material": "amorphous La₀.₇Sc₀.₃O₁.₂₉N₀.₁₄ on GaN", "family": "amorphous insulators on GaN and silicon carbide", "design": {"channel": "GaN", "host": "La", "guest": "Sc", "share": 0.3, "nitrogen": 0.1}, "what": "one periodic stack of amorphous La₀.₇Sc₀.₃O₁.₂₉N₀.₁₄ and GaN(0001), with two interfaces", "formula": "Ga120La30Sc13H18N127O63", "method": "Quenched from the melt with the learned potential PET-MAD, and partly relaxed in r²SCAN with the channel's inner planes held. The barriers use this stack's line-up, HSE06 edges for the channel, and dielectric-dependent PBE0 edges for the vibrating glass. The channel is two mirrored halves, whose backs are capped with hydrogen and face each other across a gap.", "check_against_measurements": {"summary": "Barriers for holes were compared with 18 photoemission values from three groups, mostly of simple oxides on GaN. A change of insulator within one group's values was 0.63 eV off, against 1.03 eV for predicting no change, but among the metal oxides alone it was hardly better than predicting no change. Barriers for electrons failed the same check (1.6 eV off, no better than no change), and oxynitrides, the interface's own dipole and the other properties are unchecked.", "properties": {"barrier for holes": {"bar": "missed, with an error in a change of 0.63 eV, where 0.5 was allowed and predicting no change gives 1.03", "least_change_taken_as_resolved": "0.65 eV"}}, "failed": {"barrier for electrons": "an error in a change of 1.63 eV, against a bar of 0.50 and 1.60 for predicting no change"}}, "known_limit": "Against 12 measured cases on GaN and SiC, ten of this method's conduction edges were within about 0.8 eV, as often high as low. MgO's was about 3 eV too low, and that of an oxide of Al and Ti 1.5 eV too high. So a change in the barrier for electrons between insulators was no better than predicting none.", "caveats": ["By our own rule, a cell is partly crystallised if its cations' strongest Bragg peak is over half a perfect crystal's. Glassy ones have 0.15 to 0.4 of it, and some lie between.", "The hybrid's gaps of these glasses can miss those of real films by about 2 eV either way. Silica's is 9.9 eV against a measured 8.9 (Afanas'ev and Stesmans, 2000), and MgO's barriers on GaN are 2.3 eV for holes and 0.1 for electrons, against a measured 1.2 and 2.8 (Supardan and colleagues, 2019)."], "against_photoemission": "This very pair wasn't compared. In the check's La₂O₃ on GaN, the barrier for holes is 0.97 eV below one group's measured value. Nitrogen moves the valence edge, and this design may miss by another amount.", "quench_ps": 13.8, "partly_crystallised": false, "strongest_bragg_peak_of_the_cations": 0.259, "barriers_ev": {"electrons": 1.241, "holes": -0.455}, "r2scan_gap_at_one_k_point_ev": 1.395, "largest_force_left_ev_angstrom": 0.269, "structure_from_learned_potential": {"lattice_angstrom": [[9.567, 5.524, 0.0], [-9.567, 5.524, 0.0], [0.0, 0.0, 48.83]], "sites_fractional": [["Ga", 0.9918, 0.4956, 0.5771], ["Ga", 0.1696, 0.8304, 0.5758], ["Ga", 0.9931, 0.9846, 0.5769], ["Ga", 0.1638, 0.3298, 0.573], ["Ga", 0.3278, 0.6595, 0.5748], ["Ga", 0.3243, 0.1647, 0.5731], ["Ga", 0.4991, 0.5021, 0.5744], ["Ga", 0.6656, 0.8332, 0.5654], ["Ga", 0.5026, 0.0007, 0.5734], ["Ga", 0.6613, 0.3256, 0.5731], ["Ga", 0.8305, 0.6589, 0.5738], ["Ga", 0.8329, 0.1645, 0.5759], ["N", 0.1616, 0.6608, 0.5622], ["N", 0.3332, 0.9994, 0.5619], ["N", 0.1547, 0.1567, 0.5612], ["N", 0.3322, 0.4979, 0.5607], ["N", 0.4953, 0.829, 0.5611], ["N", 0.4959, 0.3328, 0.5614], ["N", 0.6669, 0.6657, 0.5608], ["N", 0.8348, 0.9991, 0.5612], ["N", 0.6687, 0.1626, 0.5605], ["N", 0.828, 0.4927, 0.5611], ["N", 0.0002, 0.8251, 0.5616], ["N", 0.9961, 0.332, 0.5622], ["Ga", 0.1649, 0.6655, 0.522], ["Ga", 0.3325, 0.9996, 0.5215], ["Ga", 0.1648, 0.1652, 0.5213], ["Ga", 0.3332, 0.4999, 0.5211], ["Ga", 0.4969, 0.8326, 0.5202], ["Ga", 0.4995, 0.3332, 0.5213], ["Ga", 0.6669, 0.6642, 0.5201], ["Ga", 0.8369, 0.0032, 0.5207], ["Ga", 0.6677, 0.1664, 0.521], ["Ga", 0.8337, 0.4989, 0.5213], ["Ga", 0.0008, 0.8329, 0.5217], ["Ga", 0.9993, 0.334, 0.5219], ["N", 0.0, 0.5, 0.5083], ["N", 0.1667, 0.8333, 0.5083], ["N", 0.0, 0.0, 0.5083], ["N", 0.1667, 0.3333, 0.5083], ["N", 0.3333, 0.6667, 0.5083], ["N", 0.3333, 0.1667, 0.5083], ["N", 0.5, 0.5, 0.5083], ["N", 0.6667, 0.8333, 0.5083], ["N", 0.5, 0.0, 0.5083], ["N", 0.6667, 0.3333, 0.5083], ["N", 0.8333, 0.6667, 0.5083], ["N", 0.8333, 0.1667, 0.5083], ["Ga", 0.0, 0.5, 0.4682], ["Ga", 0.1667, 0.8333, 0.4682], ["Ga", 0.0, 0.0, 0.4682], ["Ga", 0.1667, 0.3333, 0.4682], ["Ga", 0.3333, 0.6667, 0.4682], ["Ga", 0.3333, 0.1667, 0.4682], ["Ga", 0.5, 0.5, 0.4682], ["Ga", 0.6667, 0.8333, 0.4682], ["Ga", 0.5, 0.0, 0.4682], ["Ga", 0.6667, 0.3333, 0.4682], ["Ga", 0.8333, 0.6667, 0.4682], ["Ga", 0.8333, 0.1667, 0.4682], ["N", 0.1667, 0.6667, 0.4551], ["N", 0.3333, 1.0, 0.4551], ["N", 0.1667, 0.1667, 0.4551], ["N", 0.3333, 0.5, 0.4551], ["N", 0.5, 0.8333, 0.4551], ["N", 0.5, 0.3333, 0.4551], ["N", 0.6667, 0.6667, 0.4551], ["N", 0.8333, 1.0, 0.4551], ["N", 0.6667, 0.1667, 0.4551], ["N", 0.8333, 0.5, 0.4551], ["N", 0.0, 0.8333, 0.4551], ["N", 1.0, 0.3333, 0.4551], ["Ga", 0.1667, 0.6667, 0.415], ["Ga", 0.3333, 1.0, 0.415], ["Ga", 0.1667, 0.1667, 0.415], ["Ga", 0.3333, 0.5, 0.415], ["Ga", 0.5, 0.8333, 0.415], ["Ga", 0.5, 0.3333, 0.415], ["Ga", 0.6667, 0.6667, 0.415], ["Ga", 0.8333, 1.0, 0.415], ["Ga", 0.6667, 0.1667, 0.415], ["Ga", 0.8333, 0.5, 0.415], ["Ga", 0.0, 0.8333, 0.415], ["Ga", 1.0, 0.3333, 0.415], ["N", 0.0, 0.5, 0.4019], ["N", 0.1667, 0.8333, 0.4019], ["N", 0.0, 0.0, 0.4019], ["N", 0.1667, 0.3333, 0.4019], ["N", 0.3333, 0.6667, 0.4019], ["N", 0.3333, 0.1667, 0.4019], ["N", 0.5, 0.5, 0.4019], ["N", 0.6667, 0.8333, 0.4019], ["N", 0.5, 0.0, 0.4019], ["N", 0.6667, 0.3333, 0.4019], ["N", 0.8333, 0.6667, 0.4019], ["N", 0.8333, 0.1667, 0.4019], ["Ga", 0.0, 0.5, 0.3618], ["Ga", 0.1667, 0.8333, 0.3618], ["Ga", 0.0, 0.0, 0.3618], ["Ga", 0.1667, 0.3333, 0.3618], ["Ga", 0.3333, 0.6667, 0.3618], ["Ga", 0.3333, 0.1667, 0.3618], ["Ga", 0.5, 0.5, 0.3618], ["Ga", 0.6667, 0.8333, 0.3618], ["Ga", 0.5, 0.0, 0.3618], ["Ga", 0.6667, 0.3333, 0.3618], ["Ga", 0.8333, 0.6667, 0.3618], ["Ga", 0.8333, 0.1667, 0.3618], ["N", 0.1667, 0.6667, 0.3487], ["N", 0.3333, 1.0, 0.3487], ["N", 0.1667, 0.1667, 0.3487], ["N", 0.3333, 0.5, 0.3487], ["N", 0.5, 0.8333, 0.3487], ["N", 0.5, 0.3333, 0.3487], ["N", 0.6667, 0.6667, 0.3487], ["N", 0.8333, 1.0, 0.3487], ["N", 0.6667, 0.1667, 0.3487], ["N", 0.8333, 0.5, 0.3487], ["N", 0.0, 0.8333, 0.3487], ["N", 1.0, 0.3333, 0.3487], ["H", 0.3333, 1.0, 0.3278], ["H", 0.1667, 0.1667, 0.3278], ["H", 0.3333, 0.5, 0.3278], ["H", 0.5, 0.8333, 0.3278], ["H", 0.6667, 0.6667, 0.3278], ["H", 0.6667, 0.1667, 0.3278], ["H", 0.8333, 0.5, 0.3278], ["H", 0.0, 0.8333, 0.3278], ["H", 1.0, 0.3333, 0.3278], ["Ga", 0.9941, 0.4879, 0.9959], ["Ga", 0.1693, 0.8375, 0.9976], ["Ga", 0.0046, 1.0, 0.0037], ["Ga", 0.18, 0.337, 0.0022], ["Ga", 0.3323, 0.6622, 0.9962], ["Ga", 0.3356, 0.1717, 0.0092], ["Ga", 0.5129, 0.5188, 0.9965], ["Ga", 0.6699, 0.8288, 0.0083], ["Ga", 0.5083, 0.0031, 0.9969], ["Ga", 0.6657, 0.3352, 0.0009], ["Ga", 0.8436, 0.6688, 0.0006], ["Ga", 0.8354, 0.1616, 0.9998], ["N", 0.1658, 0.6654, 0.0098], ["N", 0.34, 0.0029, 0.0119], ["N", 0.1686, 0.1675, 0.0165], ["N", 0.3435, 0.5086, 0.0133], ["N", 0.5009, 0.8325, 0.0112], ["N", 0.5018, 0.3433, 0.0128], ["N", 0.6776, 0.6671, 0.0152], ["N", 0.8349, 0.9985, 0.0148], ["N", 0.6694, 0.1673, 0.0126], ["N", 0.8354, 0.4978, 0.0131], ["N", 0.0076, 0.8342, 0.0145], ["N", 0.0051, 0.3286, 0.0124], ["Ga", 0.1657, 0.6653, 0.0513], ["Ga", 0.3335, 0.9973, 0.0535], ["Ga", 0.1655, 0.1674, 0.0557], ["Ga", 0.3357, 0.5023, 0.0529], ["Ga", 0.4972, 0.8326, 0.0531], ["Ga", 0.503, 0.3378, 0.0538], ["Ga", 0.6678, 0.6642, 0.0546], ["Ga", 0.8347, 0.0019, 0.0548], ["Ga", 0.667, 0.1665, 0.0528], ["Ga", 0.8349, 0.5, 0.0529], ["Ga", 0.001, 0.8324, 0.0537], ["Ga", 0.0005, 0.3337, 0.0526], ["N", 0.0, 0.5, 0.0663], ["N", 0.1667, 0.8333, 0.0663], ["N", 0.0, 0.0, 0.0663], ["N", 0.1667, 0.3333, 0.0663], ["N", 0.3333, 0.6667, 0.0663], ["N", 0.3333, 0.1667, 0.0663], ["N", 0.5, 0.5, 0.0663], ["N", 0.6667, 0.8333, 0.0663], ["N", 0.5, 0.0, 0.0663], ["N", 0.6667, 0.3333, 0.0663], ["N", 0.8333, 0.6667, 0.0663], ["N", 0.8333, 0.1667, 0.0663], ["Ga", 0.0, 0.5, 0.1064], ["Ga", 0.1667, 0.8333, 0.1064], ["Ga", 0.0, 0.0, 0.1064], ["Ga", 0.1667, 0.3333, 0.1064], ["Ga", 0.3333, 0.6667, 0.1064], ["Ga", 0.3333, 0.1667, 0.1064], ["Ga", 0.5, 0.5, 0.1064], ["Ga", 0.6667, 0.8333, 0.1064], ["Ga", 0.5, 0.0, 0.1064], ["Ga", 0.6667, 0.3333, 0.1064], ["Ga", 0.8333, 0.6667, 0.1064], ["Ga", 0.8333, 0.1667, 0.1064], ["N", 0.1667, 0.6667, 0.1195], ["N", 0.3333, 1.0, 0.1195], ["N", 0.1667, 0.1667, 0.1195], ["N", 0.3333, 0.5, 0.1195], ["N", 0.5, 0.8333, 0.1195], ["N", 0.5, 0.3333, 0.1195], ["N", 0.6667, 0.6667, 0.1195], ["N", 0.8333, 1.0, 0.1195], ["N", 0.6667, 0.1667, 0.1195], ["N", 0.8333, 0.5, 0.1195], ["N", 0.0, 0.8333, 0.1195], ["N", 1.0, 0.3333, 0.1195], ["Ga", 0.1667, 0.6667, 0.1596], ["Ga", 0.3333, 1.0, 0.1596], ["Ga", 0.1667, 0.1667, 0.1596], ["Ga", 0.3333, 0.5, 0.1596], ["Ga", 0.5, 0.8333, 0.1596], ["Ga", 0.5, 0.3333, 0.1596], ["Ga", 0.6667, 0.6667, 0.1596], ["Ga", 0.8333, 1.0, 0.1596], ["Ga", 0.6667, 0.1667, 0.1596], ["Ga", 0.8333, 0.5, 0.1596], ["Ga", 0.0, 0.8333, 0.1596], ["Ga", 1.0, 0.3333, 0.1596], ["N", 0.0, 0.5, 0.1727], ["N", 0.1667, 0.8333, 0.1727], ["N", 0.0, 0.0, 0.1727], ["N", 0.1667, 0.3333, 0.1727], ["N", 0.3333, 0.6667, 0.1727], ["N", 0.3333, 0.1667, 0.1727], ["N", 0.5, 0.5, 0.1727], ["N", 0.6667, 0.8333, 0.1727], ["N", 0.5, 0.0, 0.1727], ["N", 0.6667, 0.3333, 0.1727], ["N", 0.8333, 0.6667, 0.1727], ["N", 0.8333, 0.1667, 0.1727], ["Ga", 0.0, 0.5, 0.2128], ["Ga", 0.1667, 0.8333, 0.2128], ["Ga", 0.0, 0.0, 0.2128], ["Ga", 0.1667, 0.3333, 0.2128], ["Ga", 0.3333, 0.6667, 0.2128], ["Ga", 0.3333, 0.1667, 0.2128], ["Ga", 0.5, 0.5, 0.2128], ["Ga", 0.6667, 0.8333, 0.2128], ["Ga", 0.5, 0.0, 0.2128], ["Ga", 0.6667, 0.3333, 0.2128], ["Ga", 0.8333, 0.6667, 0.2128], ["Ga", 0.8333, 0.1667, 0.2128], ["N", 0.1667, 0.6667, 0.2259], ["N", 0.3333, 1.0, 0.2259], ["N", 0.1667, 0.1667, 0.2259], ["N", 0.3333, 0.5, 0.2259], ["N", 0.5, 0.8333, 0.2259], ["N", 0.5, 0.3333, 0.2259], ["N", 0.6667, 0.6667, 0.2259], ["N", 0.8333, 1.0, 0.2259], ["N", 0.6667, 0.1667, 0.2259], ["N", 0.8333, 0.5, 0.2259], ["N", 0.0, 0.8333, 0.2259], ["N", 1.0, 0.3333, 0.2259], ["H", 0.3333, 1.0, 0.2467], ["H", 0.1667, 0.1667, 0.2467], ["H", 0.3333, 0.5, 0.2467], ["H", 0.5, 0.8333, 0.2467], ["H", 0.6667, 0.6667, 0.2467], ["H", 0.6667, 0.1667, 0.2467], ["H", 0.8333, 0.5, 0.2467], ["H", 0.0, 0.8333, 0.2467], ["H", 1.0, 0.3333, 0.2467], ["O", 0.2309, 0.3408, 0.661], ["N", 0.7632, 0.9014, 0.7983], ["O", 0.7266, 0.2039, 0.6705], ["O", 0.3233, 0.6653, 0.6123], ["O", 0.134, 0.1316, 0.8528], ["N", 0.1767, 0.6502, 0.8889], ["Sc", 0.6767, 0.0577, 0.6409], ["La", 0.3854, 0.1074, 0.9411], ["O", 0.2702, 0.9653, 0.7729], ["La", 0.6682, 0.732, 0.6396], ["O", 0.421, 0.0145, 0.6597], ["N", 0.5646, 0.5975, 0.9602], ["La", 0.7866, 0.1883, 0.8729], ["O", 0.7389, 0.6356, 0.7584], ["N", 0.964, 0.4449, 0.9582], ["N", 0.501, 0.3164, 0.6564], ["O", 0.1629, 0.488, 0.8246], ["La", 0.9462, 0.9543, 0.8838], ["O", 0.5565, 0.567, 0.8059], ["La", 0.3069, 0.2441, 0.8865], ["Sc", 0.3561, 0.8379, 0.6352], ["O", 0.7485, 0.4156, 0.8011], ["O", 0.9056, 0.4155, 0.853], ["La", 0.1477, 0.4423, 0.8722], ["Sc", 0.7777, 0.2769, 0.9466], ["La", 0.4298, 0.7455, 0.6952], ["O", 0.6365, 0.3216, 0.9634], ["Sc", 0.9315, 0.0234, 0.8244], ["O", 0.8129, 0.6348, 0.6114], ["O", 0.1785, 0.8676, 0.9596], ["La", 0.222, 0.0293, 0.8188], ["O", 0.7671, 0.9585, 0.8559], ["O", 0.3119, 0.155, 0.7116], ["Sc", 0.2128, 0.4547, 0.7515], ["O", 0.6713, 0.8212, 0.7231], ["O", 0.3373, 0.6024, 0.7763], ["N", 0.0803, 0.1173, 0.7921], ["O", 0.9691, 0.4881, 0.6154], ["O", 0.974, 0.1147, 0.7292], ["Sc", 0.9925, 0.8641, 0.9422], ["Sc", 0.456, 0.1509, 0.6299], ["La", 0.3784, 0.3848, 0.6984], ["O", 0.2509, 0.6974, 0.6651], ["O", 0.5074, 0.0001, 0.9591], ["O", 0.4674, 0.7865, 0.8369], ["Sc", 0.6381, 0.9724, 0.8216], ["O", 0.3311, 0.6467, 0.9581], ["La", 0.0004, 0.6691, 0.863], ["O", 0.5032, 0.9571, 0.7199], ["O", 0.1373, 0.0637, 0.9165], ["O", 0.0259, 0.0196, 0.9676], ["O", 0.1762, 0.3369, 0.6104], ["O", 0.8713, 0.6838, 0.9635], ["La", 0.021, 0.1318, 0.6382], ["La", 0.7711, 0.0438, 0.7051], ["O", 0.3931, 0.0714, 0.8982], ["La", 0.576, 0.6721, 0.856], ["La", 0.5884, 0.7405, 0.7707], ["O", 0.7342, 0.577, 0.8526], ["La", 0.1529, 0.4992, 0.64], ["O", 0.9685, 0.8615, 0.8362], ["Sc", 0.9555, 0.4211, 0.8112], ["O", 0.3733, 0.4521, 0.8574], ["O", 0.5471, 0.8512, 0.6513], ["O", 0.8286, 0.8917, 0.9257], ["O", 0.8552, 0.6953, 0.6637], ["La", 0.3087, 0.3927, 0.8095], ["O", 0.5118, 0.0045, 0.6112], ["Sc", 0.3656, 0.4734, 0.9421], ["O", 0.1801, 0.8304, 0.6143], ["Sc", 0.4578, 0.0037, 0.7574], ["O", 0.8111, 0.1237, 0.9623], ["O", 0.0278, 0.383, 0.7725], ["O", 0.8355, 0.1418, 0.6137], ["Sc", 0.3689, 0.3595, 0.6312], ["O", 0.4241, 0.2561, 0.8144], ["La", 0.7551, 0.4389, 0.6434], ["O", 0.2356, 0.3265, 0.9672], ["O", 0.5163, 0.9187, 0.786], ["O", 0.2276, 0.3838, 0.9116], ["O", 0.5242, 0.7718, 0.899], ["O", 0.5794, 0.0901, 0.8463], ["La", 0.6269, 0.3396, 0.8392], ["O", 0.3172, 0.3449, 0.7556], ["La", 0.3936, 0.8757, 0.876], ["La", 0.606, 0.8352, 0.9407], ["O", 0.7405, 0.3028, 0.909], ["O", 0.5551, 0.6237, 0.6797], ["O", 0.6005, 0.4301, 0.7169], ["O", 0.8513, 0.1818, 0.8183], ["O", 0.2827, 0.5281, 0.715], ["La", 0.8906, 0.1417, 0.7723], ["O", 0.6405, 0.2911, 0.6101], ["O", 0.0201, 0.6313, 0.81], ["O", 0.5877, 0.1989, 0.7502], ["O", 0.5101, 0.5328, 0.612], ["N", 0.9609, 0.9348, 0.6148], ["La", 0.1659, 0.0903, 0.7478], ["O", 0.3109, 0.1764, 0.6112], ["O", 0.4592, 0.36, 0.9239], ["O", 0.9653, 0.1844, 0.8932], ["O", 0.9636, 0.7369, 0.9078], ["La", 0.034, 0.1919, 0.9388], ["La", 0.1307, 0.65, 0.9358], ["La", 0.5772, 0.3862, 0.7651], ["O", 0.233, 0.8514, 0.843], ["La", 0.8291, 0.6762, 0.8041], ["O", 0.8171, 0.0003, 0.6636], ["La", 0.7443, 0.664, 0.7094], ["La", 0.6993, 0.5203, 0.9331], ["Sc", 0.9888, 0.7824, 0.6297], ["La", 0.2672, 0.725, 0.8064], ["La", 0.5179, 0.1716, 0.6968]]}, "structure_after_r2scan": {"lattice_angstrom": [[9.567, 5.524, 0.0], [-9.567, 5.524, 0.0], [0.0, 0.0, 48.83]], "sites_fractional": [["Ga", 0.9939, 0.4992, 0.5777], ["Ga", 0.1701, 0.8344, 0.5755], ["Ga", 0.9944, 0.9902, 0.5773], ["Ga", 0.1642, 0.3343, 0.5738], ["Ga", 0.3282, 0.6629, 0.5752], ["Ga", 0.326, 0.1688, 0.5738], ["Ga", 0.5002, 0.5058, 0.5747], ["Ga", 0.6661, 0.836, 0.566], ["Ga", 0.5021, 0.0055, 0.573], ["Ga", 0.6636, 0.3301, 0.5738], ["Ga", 0.8319, 0.6627, 0.5739], ["Ga", 0.8314, 0.1671, 0.5759], ["N", 0.1623, 0.6644, 0.5621], ["N", 0.3326, 0.0034, 0.5614], ["N", 0.1568, 0.1618, 0.5615], ["N", 0.333, 0.5012, 0.5609], ["N", 0.496, 0.8326, 0.5612], ["N", 0.4977, 0.3364, 0.5617], ["N", 0.6678, 0.6686, 0.5607], ["N", 0.8348, 0.0021, 0.5612], ["N", 0.669, 0.1673, 0.5603], ["N", 0.83, 0.4966, 0.5613], ["N", 0.0005, 0.8298, 0.5617], ["N", 0.9962, 0.3347, 0.5623], ["Ga", 0.1648, 0.6658, 0.5223], ["Ga", 0.3322, 0.0002, 0.5215], ["Ga", 0.1649, 0.1658, 0.5218], ["Ga", 0.3331, 0.5001, 0.5214], ["Ga", 0.4969, 0.8328, 0.5206], ["Ga", 0.4998, 0.3336, 0.5217], ["Ga", 0.667, 0.6646, 0.5204], ["Ga", 0.8369, 0.0034, 0.5209], ["Ga", 0.6679, 0.1673, 0.5211], ["Ga", 0.8338, 0.4992, 0.5217], ["Ga", 0.0008, 0.8335, 0.522], ["Ga", 0.9993, 0.3344, 0.5223], ["N", 0.0, 0.5, 0.5083], ["N", 0.1667, 0.8333, 0.5083], ["N", 0.0, 0.0, 0.5083], ["N", 0.1667, 0.3333, 0.5083], ["N", 0.3333, 0.6667, 0.5083], ["N", 0.3333, 0.1667, 0.5083], ["N", 0.5, 0.5, 0.5083], ["N", 0.6667, 0.8333, 0.5083], ["N", 0.5, 0.0, 0.5083], ["N", 0.6667, 0.3333, 0.5083], ["N", 0.8333, 0.6667, 0.5083], ["N", 0.8333, 0.1667, 0.5083], ["Ga", 0.0, 0.5, 0.4682], ["Ga", 0.1667, 0.8333, 0.4682], ["Ga", 0.0, 0.0, 0.4682], ["Ga", 0.1667, 0.3333, 0.4682], ["Ga", 0.3333, 0.6667, 0.4682], ["Ga", 0.3333, 0.1667, 0.4682], ["Ga", 0.5, 0.5, 0.4682], ["Ga", 0.6667, 0.8333, 0.4682], ["Ga", 0.5, 0.0, 0.4682], ["Ga", 0.6667, 0.3333, 0.4682], ["Ga", 0.8333, 0.6667, 0.4682], ["Ga", 0.8333, 0.1667, 0.4682], ["N", 0.1667, 0.6667, 0.4551], ["N", 0.3333, 1.0, 0.4551], ["N", 0.1667, 0.1667, 0.4551], ["N", 0.3333, 0.5, 0.4551], ["N", 0.5, 0.8333, 0.4551], ["N", 0.5, 0.3333, 0.4551], ["N", 0.6667, 0.6667, 0.4551], ["N", 0.8333, 1.0, 0.4551], ["N", 0.6667, 0.1667, 0.4551], ["N", 0.8333, 0.5, 0.4551], ["N", 0.0, 0.8333, 0.4551], ["N", 1.0, 0.3333, 0.4551], ["Ga", 0.1667, 0.6667, 0.415], ["Ga", 0.3333, 1.0, 0.415], ["Ga", 0.1667, 0.1667, 0.415], ["Ga", 0.3333, 0.5, 0.415], ["Ga", 0.5, 0.8333, 0.415], ["Ga", 0.5, 0.3333, 0.415], ["Ga", 0.6667, 0.6667, 0.415], ["Ga", 0.8333, 1.0, 0.415], ["Ga", 0.6667, 0.1667, 0.415], ["Ga", 0.8333, 0.5, 0.415], ["Ga", 0.0, 0.8333, 0.415], ["Ga", 1.0, 0.3333, 0.415], ["N", 0.0, 0.5, 0.4019], ["N", 0.1667, 0.8333, 0.4019], ["N", 0.0, 0.0, 0.4019], ["N", 0.1667, 0.3333, 0.4019], ["N", 0.3333, 0.6667, 0.4019], ["N", 0.3333, 0.1667, 0.4019], ["N", 0.5, 0.5, 0.4019], ["N", 0.6667, 0.8333, 0.4019], ["N", 0.5, 0.0, 0.4019], ["N", 0.6667, 0.3333, 0.4019], ["N", 0.8333, 0.6667, 0.4019], ["N", 0.8333, 0.1667, 0.4019], ["Ga", 0.0, 0.5, 0.3618], ["Ga", 0.1667, 0.8333, 0.3618], ["Ga", 0.0, 0.0, 0.3618], ["Ga", 0.1667, 0.3333, 0.3618], ["Ga", 0.3333, 0.6667, 0.3618], ["Ga", 0.3333, 0.1667, 0.3618], ["Ga", 0.5, 0.5, 0.3618], ["Ga", 0.6667, 0.8333, 0.3618], ["Ga", 0.5, 0.0, 0.3618], ["Ga", 0.6667, 0.3333, 0.3618], ["Ga", 0.8333, 0.6667, 0.3618], ["Ga", 0.8333, 0.1667, 0.3618], ["N", 0.1667, 0.6667, 0.3487], ["N", 0.3333, 1.0, 0.3487], ["N", 0.1667, 0.1667, 0.3487], ["N", 0.3333, 0.5, 0.3487], ["N", 0.5, 0.8333, 0.3487], ["N", 0.5, 0.3333, 0.3487], ["N", 0.6667, 0.6667, 0.3487], ["N", 0.8333, 1.0, 0.3487], ["N", 0.6667, 0.1667, 0.3487], ["N", 0.8333, 0.5, 0.3487], ["N", 0.0, 0.8333, 0.3487], ["N", 1.0, 0.3333, 0.3487], ["H", 0.3333, 1.0, 0.3278], ["H", 0.1667, 0.1667, 0.3278], ["H", 0.3333, 0.5, 0.3278], ["H", 0.5, 0.8333, 0.3278], ["H", 0.6667, 0.6667, 0.3278], ["H", 0.6667, 0.1667, 0.3278], ["H", 0.8333, 0.5, 0.3278], ["H", 0.0, 0.8333, 0.3278], ["H", 1.0, 0.3333, 0.3278], ["Ga", 0.9965, 0.4887, 0.9953], ["Ga", 0.1686, 0.8416, 0.9978], ["Ga", 0.9966, 0.9994, 0.0029], ["Ga", 0.1858, 0.3409, 0.0024], ["Ga", 0.3331, 0.6688, 0.997], ["Ga", 0.3343, 0.172, 0.0095], ["Ga", 0.5127, 0.5227, 0.9986], ["Ga", 0.6562, 0.8042, 0.9996], ["Ga", 0.5069, 0.0028, 0.9976], ["Ga", 0.6681, 0.3377, 0.9995], ["Ga", 0.8447, 0.6697, 0.0006], ["Ga", 0.8291, 0.1571, 0.9992], ["N", 0.1636, 0.6679, 0.0101], ["N", 0.3397, 0.0042, 0.0125], ["N", 0.1661, 0.1668, 0.0158], ["N", 0.3424, 0.5123, 0.0143], ["N", 0.5003, 0.8338, 0.0116], ["N", 0.5021, 0.3436, 0.0122], ["N", 0.6809, 0.6629, 0.0166], ["N", 0.8213, 0.9877, 0.0129], ["N", 0.6682, 0.1696, 0.0126], ["N", 0.8379, 0.4981, 0.0126], ["N", 0.0076, 0.8384, 0.0142], ["N", 0.0051, 0.326, 0.0115], ["Ga", 0.1656, 0.6659, 0.0512], ["Ga", 0.3338, 0.997, 0.0535], ["Ga", 0.1643, 0.1667, 0.0552], ["Ga", 0.3353, 0.503, 0.0534], ["Ga", 0.4999, 0.8328, 0.052], ["Ga", 0.5041, 0.3389, 0.0535], ["Ga", 0.6688, 0.6669, 0.0546], ["Ga", 0.83, 0.9977, 0.0528], ["Ga", 0.6668, 0.1668, 0.0525], ["Ga", 0.835, 0.5005, 0.0523], ["Ga", 0.0007, 0.8329, 0.0534], ["Ga", 0.9999, 0.3328, 0.0521], ["N", 0.0, 0.5, 0.0663], ["N", 0.1667, 0.8333, 0.0663], ["N", 0.0, 0.0, 0.0663], ["N", 0.1667, 0.3333, 0.0663], ["N", 0.3333, 0.6667, 0.0663], ["N", 0.3333, 0.1667, 0.0663], ["N", 0.5, 0.5, 0.0663], ["N", 0.6667, 0.8333, 0.0663], ["N", 0.5, 0.0, 0.0663], ["N", 0.6667, 0.3333, 0.0663], ["N", 0.8333, 0.6667, 0.0663], ["N", 0.8333, 0.1667, 0.0663], ["Ga", 0.0, 0.5, 0.1064], ["Ga", 0.1667, 0.8333, 0.1064], ["Ga", 0.0, 0.0, 0.1064], ["Ga", 0.1667, 0.3333, 0.1064], ["Ga", 0.3333, 0.6667, 0.1064], ["Ga", 0.3333, 0.1667, 0.1064], ["Ga", 0.5, 0.5, 0.1064], ["Ga", 0.6667, 0.8333, 0.1064], ["Ga", 0.5, 0.0, 0.1064], ["Ga", 0.6667, 0.3333, 0.1064], ["Ga", 0.8333, 0.6667, 0.1064], ["Ga", 0.8333, 0.1667, 0.1064], ["N", 0.1667, 0.6667, 0.1195], ["N", 0.3333, 1.0, 0.1195], ["N", 0.1667, 0.1667, 0.1195], ["N", 0.3333, 0.5, 0.1195], ["N", 0.5, 0.8333, 0.1195], ["N", 0.5, 0.3333, 0.1195], ["N", 0.6667, 0.6667, 0.1195], ["N", 0.8333, 1.0, 0.1195], ["N", 0.6667, 0.1667, 0.1195], ["N", 0.8333, 0.5, 0.1195], ["N", 0.0, 0.8333, 0.1195], ["N", 1.0, 0.3333, 0.1195], ["Ga", 0.1667, 0.6667, 0.1596], ["Ga", 0.3333, 1.0, 0.1596], ["Ga", 0.1667, 0.1667, 0.1596], ["Ga", 0.3333, 0.5, 0.1596], ["Ga", 0.5, 0.8333, 0.1596], ["Ga", 0.5, 0.3333, 0.1596], ["Ga", 0.6667, 0.6667, 0.1596], ["Ga", 0.8333, 1.0, 0.1596], ["Ga", 0.6667, 0.1667, 0.1596], ["Ga", 0.8333, 0.5, 0.1596], ["Ga", 0.0, 0.8333, 0.1596], ["Ga", 1.0, 0.3333, 0.1596], ["N", 0.0, 0.5, 0.1727], ["N", 0.1667, 0.8333, 0.1727], ["N", 0.0, 0.0, 0.1727], ["N", 0.1667, 0.3333, 0.1727], ["N", 0.3333, 0.6667, 0.1727], ["N", 0.3333, 0.1667, 0.1727], ["N", 0.5, 0.5, 0.1727], ["N", 0.6667, 0.8333, 0.1727], ["N", 0.5, 0.0, 0.1727], ["N", 0.6667, 0.3333, 0.1727], ["N", 0.8333, 0.6667, 0.1727], ["N", 0.8333, 0.1667, 0.1727], ["Ga", 0.0, 0.5, 0.2128], ["Ga", 0.1667, 0.8333, 0.2128], ["Ga", 0.0, 0.0, 0.2128], ["Ga", 0.1667, 0.3333, 0.2128], ["Ga", 0.3333, 0.6667, 0.2128], ["Ga", 0.3333, 0.1667, 0.2128], ["Ga", 0.5, 0.5, 0.2128], ["Ga", 0.6667, 0.8333, 0.2128], ["Ga", 0.5, 0.0, 0.2128], ["Ga", 0.6667, 0.3333, 0.2128], ["Ga", 0.8333, 0.6667, 0.2128], ["Ga", 0.8333, 0.1667, 0.2128], ["N", 0.1667, 0.6667, 0.2259], ["N", 0.3333, 1.0, 0.2259], ["N", 0.1667, 0.1667, 0.2259], ["N", 0.3333, 0.5, 0.2259], ["N", 0.5, 0.8333, 0.2259], ["N", 0.5, 0.3333, 0.2259], ["N", 0.6667, 0.6667, 0.2259], ["N", 0.8333, 1.0, 0.2259], ["N", 0.6667, 0.1667, 0.2259], ["N", 0.8333, 0.5, 0.2259], ["N", 0.0, 0.8333, 0.2259], ["N", 1.0, 0.3333, 0.2259], ["H", 0.3333, 1.0, 0.2467], ["H", 0.1667, 0.1667, 0.2467], ["H", 0.3333, 0.5, 0.2467], ["H", 0.5, 0.8333, 0.2467], ["H", 0.6667, 0.6667, 0.2467], ["H", 0.6667, 0.1667, 0.2467], ["H", 0.8333, 0.5, 0.2467], ["H", 0.0, 0.8333, 0.2467], ["H", 1.0, 0.3333, 0.2467], ["O", 0.2354, 0.3599, 0.6619], ["N", 0.7845, 0.9691, 0.7974], ["O", 0.7445, 0.2423, 0.6701], ["O", 0.3223, 0.6749, 0.6123], ["O", 0.1309, 0.199, 0.857], ["N", 0.2084, 0.7037, 0.8883], ["Sc", 0.6738, 0.0757, 0.6423], ["La", 0.3935, 0.13, 0.9445], ["O", 0.2836, 0.0174, 0.7748], ["La", 0.6724, 0.7464, 0.6397], ["O", 0.4584, 0.039, 0.6601], ["N", 0.5751, 0.6643, 0.9675], ["La", 0.8126, 0.2536, 0.8708], ["O", 0.7551, 0.6816, 0.7585], ["N", 0.9757, 0.45, 0.9573], ["N", 0.5074, 0.337, 0.6564], ["O", 0.189, 0.5469, 0.8243], ["La", 0.9412, 0.0003, 0.884], ["O", 0.579, 0.622, 0.8068], ["La", 0.3151, 0.285, 0.8892], ["Sc", 0.3607, 0.8526, 0.6338], ["O", 0.7678, 0.4717, 0.8026], ["O", 0.9476, 0.4824, 0.8539], ["La", 0.1806, 0.5015, 0.8714], ["Sc", 0.7904, 0.2994, 0.943], ["La", 0.4457, 0.7894, 0.6946], ["O", 0.6456, 0.334, 0.9617], ["Sc", 0.9531, 0.089, 0.824], ["O", 0.8203, 0.6485, 0.6113], ["O", 0.1811, 0.8865, 0.9601], ["La", 0.2366, 0.0811, 0.8195], ["O", 0.7846, 0.0231, 0.8543], ["O", 0.3353, 0.1963, 0.7145], ["Sc", 0.2292, 0.5098, 0.7506], ["O", 0.6848, 0.8635, 0.7228], ["O", 0.3564, 0.6583, 0.7749], ["N", 0.1062, 0.1854, 0.7931], ["O", 0.9773, 0.4986, 0.6157], ["O", 0.9909, 0.1703, 0.7306], ["Sc", 0.9981, 0.8822, 0.9412], ["Sc", 0.4673, 0.1716, 0.6308], ["La", 0.3905, 0.4237, 0.6997], ["O", 0.2549, 0.7248, 0.6646], ["O", 0.5013, 0.01, 0.9595], ["O", 0.4889, 0.8428, 0.837], ["Sc", 0.6548, 0.0289, 0.8218], ["O", 0.3179, 0.6544, 0.9591], ["La", 0.0283, 0.7251, 0.8639], ["O", 0.5078, 0.9932, 0.7212], ["O", 0.1303, 0.0896, 0.9165], ["O", 0.0063, 0.0273, 0.9667], ["O", 0.1751, 0.3472, 0.6109], ["O", 0.8781, 0.6955, 0.9637], ["La", 0.0157, 0.146, 0.6384], ["La", 0.7886, 0.087, 0.7067], ["O", 0.4076, 0.1203, 0.9015], ["La", 0.5919, 0.7213, 0.8564], ["La", 0.6083, 0.7955, 0.7712], ["O", 0.7601, 0.6397, 0.8539], ["La", 0.1582, 0.5168, 0.6426], ["O", 0.9899, 0.927, 0.836], ["Sc", 0.9774, 0.4818, 0.8116], ["O", 0.3983, 0.4955, 0.858], ["O", 0.5504, 0.8626, 0.6477], ["O", 0.8173, 0.8607, 0.9222], ["O", 0.865, 0.7168, 0.664], ["La", 0.3236, 0.4443, 0.8082], ["O", 0.5088, 0.0197, 0.61], ["Sc", 0.3794, 0.5138, 0.9436], ["O", 0.1828, 0.8441, 0.6137], ["Sc", 0.4688, 0.0518, 0.7581], ["O", 0.805, 0.1348, 0.9613], ["O", 0.0474, 0.4453, 0.7723], ["O", 0.8272, 0.1438, 0.6133], ["Sc", 0.3691, 0.3721, 0.632], ["O", 0.4396, 0.3069, 0.8124], ["La", 0.7621, 0.4567, 0.6449], ["O", 0.265, 0.3461, 0.9678], ["O", 0.5296, 0.9712, 0.7867], ["O", 0.2303, 0.4193, 0.9137], ["O", 0.5469, 0.8268, 0.8975], ["O", 0.6016, 0.1543, 0.8472], ["La", 0.6332, 0.3997, 0.8393], ["O", 0.3333, 0.4001, 0.7543], ["La", 0.4175, 0.9312, 0.8767], ["La", 0.6342, 0.8827, 0.9391], ["O", 0.7614, 0.3718, 0.9077], ["O", 0.565, 0.6541, 0.6805], ["O", 0.6183, 0.4686, 0.7165], ["O", 0.8747, 0.2498, 0.8184], ["O", 0.2947, 0.5723, 0.7132], ["La", 0.9026, 0.2067, 0.7725], ["O", 0.6504, 0.3051, 0.611], ["O", 0.0416, 0.6913, 0.8104], ["O", 0.6137, 0.2437, 0.7505], ["O", 0.5114, 0.5435, 0.6119], ["N", 0.9638, 0.9496, 0.6153], ["La", 0.1799, 0.144, 0.7497], ["O", 0.3189, 0.1904, 0.6115], ["O", 0.487, 0.4356, 0.9226], ["O", 0.9125, 0.1851, 0.9039], ["O", 0.9775, 0.7401, 0.9107], ["La", 0.0462, 0.2286, 0.9425], ["La", 0.1352, 0.6688, 0.9352], ["La", 0.5985, 0.432, 0.7653], ["O", 0.2577, 0.9128, 0.8439], ["La", 0.849, 0.732, 0.805], ["O", 0.8143, 0.0242, 0.6649], ["La", 0.7585, 0.7021, 0.71], ["La", 0.7306, 0.5604, 0.9284], ["Sc", 0.9933, 0.7971, 0.6301], ["La", 0.2896, 0.7813, 0.8064], ["La", 0.5351, 0.2081, 0.6983]]}, "definitions": "The barrier for holes is the channel's valence edge less the insulator's, and that for electrons is the insulator's conduction edge less the channel's. By our own rule, the glass's valence edge passes over one filled level for every 20 anions, which in oxides usually puts it 0.2 to 0.7 eV under the highest, and with nitrogen can put it further. Its conduction edge passes over up to as many empty levels that are spread over fewer than ten atoms.", "run_times": ["r²SCAN and HSE06 on the channel's crystal (4 atoms): 11 s on 16 vCPUs (Intel Xeon).", "melt, quench and vibrations of the glass with PET-MAD, 6 runs (97 atoms): 1,941 to 2,314 s each on 4 vCPUs (AMD EPYC).", "r²SCAN relaxation of the glass in the DFT code, 6 runs (97 atoms): 365 to 1,195 s each on 16 vCPUs (Intel Xeon).", "levels of the glass in the DFT code, once with HSE06 and twice with dielectric-dependent PBE0, 6 runs (97 atoms): 465 to 896 s each on 16 vCPUs (Intel Xeon).", "melt and quench of the insulator on the channel with PET-MAD, 10 runs (281 atoms): 488 to 1,452 s each on 16 vCPUs (AMD EPYC, Intel Xeon).", "r²SCAN relaxation of the stack in the DFT code, 10 runs (371 atoms): 765 to 2,161 s each on 16 vCPUs (Intel Xeon)."]}